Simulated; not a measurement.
{"formula": "SrNb2O6", "space_group": "C2/m", "property": "Seebeck coefficient against doping and temperature", "of": {"carriers": "holes"}, "method": {"name": "Boltzmann equation at a constant relaxation time, on HSE06's bands with spin–orbit coupling, as our own script fitted them to its levels and r²SCAN's", "program": "The DFT code and BoltzTraP2 26.3.1", "known_error": "In our only tests with gaps over 1 eV in r²SCAN, on three oxides and TiCoSb, whose gaps reach 2.2 eV, it fell short of all 14 measured coefficients, typically by a third."}, "notes": ["BoltzTraP2 interpolated the bands from 402 k-points that symmetry leaves distinct, and misses further points near the edges by about 1 meV.", "Each mass is that of one parabolic band with as many holes and the same conductivity or Seebeck coefficient.", "The values without an axis are for grains of all orientations side by side. In so low a symmetry the axes are the conductivity's principal ones, which are found anew at each doping and temperature.", "While one sign of carrier conducts, the coefficient depends on how the relaxation time changes with energy, and not on its length. The second set of values has scattering in proportion to the density of states, which in doped crystals missed measurements by more, nearly always falling short, and sometimes had the wrong sign.", "Doping only moves the Fermi level in the static crystal's bands, which is crude at 10²¹ per cm³. Phonon drag and polarons are left out, and whether the crystal can be so doped or so heated isn't calculated.", "The remaining notes are on the crystal's structure and ground state.", "In a wide-gap oxide of Ti, V, Nb, Ta, Mo or W, the gap in r²SCAN is typically 0 to 15% below the measured edge of absorption, by our tests."], "caution": "Some of these results are doubtful; see the notes after them.", "structure": {"cell": {"a": 9.989, "b": 3.868, "c": 7.539, "beta": 114.58}, "sites": [["Sr", "2a", 0, 0, 0], ["Nb", "4i", 0.1776, 0, 0.6214], ["O", "4i", 0.0153, 0, 0.6775], ["O", "4i", 0.3, 0, 0.4342], ["O", "4i", 0.3266, 0, 0.8626]], "relaxed_in": "r²SCAN", "starting_structure": "a calculated one from the Alexandria database"}, "values": {"net_doping_per_cm3": [1e+18, 1e+19, 1e+20, 1e+21], "seebeck_coefficient_microvolt_per_K": {"300 K": [709, 511, 320, 162], "600 K": [821, 623, 425, 234], "900 K": [866, 667, 469, 273]}, "seebeck_coefficient_with_scattering_by_density_of_states_microvolt_per_K": {"300 K": [586, 388, 196, 51], "600 K": [723, 525, 329, 149], "900 K": [796, 598, 400, 211]}, "seebeck_coefficient_by_axis_microvolt_per_K": {"best conducting": {"300 K": [705, 507, 317, 160], "600 K": [818, 619, 422, 230], "900 K": [856, 657, 459, 262]}, "second": {"300 K": [688, 491, 298, 140], "600 K": [802, 604, 406, 217], "900 K": [854, 656, 457, 262]}, "third": {"300 K": [820, 622, 424, 222], "600 K": [870, 672, 473, 273], "900 K": [906, 708, 510, 312]}}, "conductivity_over_relaxation_time_1e18_per_ohm_m_s": {"300 K": [0.012, 0.12, 1.1, 9.2], "600 K": [0.0073, 0.072, 0.72, 6.6], "900 K": [0.0055, 0.055, 0.54, 5.2]}, "conductivity_over_relaxation_time_by_axis_1e18_per_ohm_m_s": {"best conducting": {"300 K": [0.018, 0.18, 1.8, 14], "600 K": [0.011, 0.11, 1.1, 9.9], "900 K": [0.008, 0.08, 0.8, 7.6]}, "second": {"300 K": [0.014, 0.14, 1.3, 9.6], "600 K": [0.0072, 0.072, 0.71, 6.3], "900 K": [0.005, 0.05, 0.5, 4.7]}, "third": {"300 K": [0.0033, 0.033, 0.34, 4.0], "600 K": [0.0036, 0.036, 0.37, 3.7], "900 K": [0.0034, 0.034, 0.34, 3.3]}}, "fermi_level_below_the_valence_band_top_eV": {"300 K": [-0.14, -0.08, -0.02, 0.05], "600 K": [-0.37, -0.25, -0.13, 0.0], "900 K": [-0.61, -0.43, -0.25, -0.07]}, "conductivity_mass_in_electron_masses": {"300 K": [2.4, 2.4, 2.5, 3.1], "600 K": [3.9, 3.9, 3.9, 4.2], "900 K": [5.2, 5.2, 5.2, 5.4]}, "seebeck_mass_in_electron_masses": {"300 K": [5.3, 5.3, 5.6, 6.9], "600 K": [6.3, 6.3, 6.3, 6.4], "900 K": [5.9, 5.9, 5.9, 5.9]}, "highest_power_factor_over_relaxation_time_1e10_W_per_m_K2_s": {"300 K": 24, "600 K": 36, "900 K": 39}, "doping_at_that_power_factor_per_cm3": {"300 K": 1e+21, "600 K": 1e+21, "900 K": 1e+21}, "seebeck_coefficient_at_that_power_factor_microvolt_per_K": {"300 K": 162, "600 K": 234, "900 K": 273}, "gap_of_these_bands_eV": 5.2}, "ground_state": {"method": "r²SCAN", "program": "dft", "energy_above_hull_meV_per_atom": 23, "magnetic_order": "none"}, "notes_on_the_results": {"notes": ["The bands are r²SCAN's, corrected by a fit to HSE06's own levels at 61 k-points. Near the edges the fit misses a point that is left out of it by about 3 meV, on average.", "The bands have a gap of 5.20 eV, against a gap of 4.12 eV in r²SCAN with spin–orbit coupling.", "Within 0.3 eV of their top, the valence bands have maxima at the zone-boundary point k = (1, 0, 0) (one valley), at a point near k = (0.01, 0.51, −0.5) (2 valleys, 0.06 eV lower), at the zone-boundary point k = (0.5, 0.5, 0) (2 valleys, 0.11 eV lower) and at a point near k = (0.33, 0.48, −0.24) (4 valleys, 0.28 eV lower). Here k is in the reciprocal axes of the conventional cell. Valleys with a barrier of under 15 meV between them count as one.", "The highest power factor is sought among the dopings of 10¹⁷ to 10²¹ per cm³ that give the coefficient the carriers' own sign, and leave the Fermi level within 0.5 eV of the gap. At 300, 600 and 900 K it is still rising at one of those limits.", "The remaining notes are on the crystal's structure and ground state.", "The crystal lies 23 meV per atom above another structure of this formula, a measured one (COD 1530911) in space group P2_1/c."]}, "run_times": {"this_property": ["r²SCAN+SOC single point with band energies, 6 runs (9 atoms, 72 k-points): from 6 s (bands at 13 k-points) to 18 s (bands at 121 k-points) on 16 vCPUs (AMD EPYC), summing to 80 s.", "Gaussian-process model of a hybrid's correction to the bands, 3 runs: 2 s each on 4 vCPUs (AMD EPYC), summing to 6 s.", "HSE06+SOC single point with band energies, 2 runs (9 atoms, 36 k-points, light settings): 45 s (bands at 20 k-points) and 50 s (bands at 28 k-points) on 16 vCPUs (AMD EPYC).", "BoltzTraP2, band interpolation and Boltzmann transport (9 atoms, 11 bands, 402 irreducible k-points): 9 s on 4 vCPUs (AMD EPYC).", "BoltzTraP2, band interpolation and search for valleys (9 atoms, 11 bands, 402 irreducible k-points): 7 s on 4 vCPUs (AMD EPYC).", "Together these used 48 vCPU-minutes."]}}